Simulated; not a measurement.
{"formula": "LaMg2NbN4", "space_group": "Pmn2_1", "property": "point defect", "of": {"defect": "N vacancy", "site": ["N", "4b", 0.2162, 0.6608, 0.6055]}, "method": {"name": "DD-RSH-CAM supercell at one k-point, with the atoms held where r²SCAN left them after a search in PBEsol, and corrected for its size", "program": "VASP 6.6.1, with our DFT code for the band gap and the permittivities, and pydefect 0.10.1 for the correction", "known_error": "Seven anion vacancies' levels were 0.2 eV from measured ones on average."}, "notes": ["Each charge's spin was chosen at a k-point that splits degenerate levels, and in PBEsol unless another came close there, so a higher one may be the true one.", "The remaining notes are on the crystal's structure and ground state.", "The gap in r²SCAN is typically 20 to 30% too narrow, by our tests."], "caution": "Some of these results are doubtful; see the notes after them.", "structure": {"cell": {"a": 7.4, "b": 5.938, "c": 5.465}, "sites": [["La", "2a", 0, 0.1776, 0], ["Mg", "4b", 0.2493, 0.3316, 0.4846], ["Nb", "2a", 0, 0.8056, 0.4797], ["N", "2a", 0, 0.1352, 0.5322], ["N", "2a", 0, 0.786, 0.1245], ["N", "4b", 0.2162, 0.6608, 0.6055]], "relaxed_in": "r²SCAN", "starting_structure": "a calculated one from the Alexandria database"}, "values": {"host_band_gap_eV": 3.96, "stable_charges": [3, 2, 1, 0, -1, -2], "further_charges_may_be_stable": true, "transition_levels": [{"charges": "+3/+2", "above_valence_band_eV": 0.2, "below_conduction_band_eV": 3.76}, {"charges": "+2/+1", "above_valence_band_eV": 1.22, "below_conduction_band_eV": 2.74}, {"charges": "+1/0", "above_valence_band_eV": 3.22, "below_conduction_band_eV": 0.74}, {"charges": "0/-1", "above_valence_band_eV": 3.62, "below_conduction_band_eV": 0.34}, {"charges": "-1/-2", "above_valence_band_eV": 3.93, "below_conduction_band_eV": 0.02}]}, "ground_state": {"method": "r²SCAN", "program": "our DFT code", "energy_above_hull_meV_per_atom": 10, "magnetic_order": "none"}, "notes_on_the_results": {"notes": ["Charges from +3 to −3 were calculated, in a supercell of 64 atoms whose images lie 10.9 Å apart. There, at one mean-value k-point, away from Γ, VASP relaxed 17 defect structures with PBEsol, and then, with r²SCAN, the best at each charge that the defect held. A relaxation stops, often at its first step in the second functional, once it is predicted to gain under 4 meV more in the first or 8 meV in the second, and that gain is counted. One that runs out of steps may have up to 50 meV left. The size correction (after Kumagai and Oba) uses a static permittivity of 11.6 to 15.5 by axis. Of three sites it is on the one that is lowest at a charge of +3, by 0.23 and 0.56 eV in PBEsol. Its other charges were started only there, and on another site its levels may differ.", "VASP then ran DD-RSH-CAM on seven of the defect's structures and on the perfect cell, with the atoms held. Those are the states that were stable in r²SCAN or might become so, and the hybrid hasn't tested any other charge. The valence-band top is the perfect cell's highest level, moved by r²SCAN's step from its k-point to the true top, and the gap of 4.0 eV is DD-RSH-CAM's by our DFT code. DD-RSH-CAM's share of exact exchange falls from 100% at short range to 18% at long range, which is the inverse of the crystal's electronic permittivity, and is half way between at 0.4 Å. Where a band edge is made of d levels whose shell isn't full, DD-RSH-CAM's gap can be far too wide: by 1 to 3 eV in the monoxides from MnO to NiO (Liu et al., 2020, J. Phys.: Condens. Matter 32, 015502). In our tests it is 0.7 eV too wide in TiO₂, whose shell is empty, and in LiCoO₂, whose cobalt has no moment, it is 6.5 eV where HSE06 gives 4.2.", "As the Fermi level rises through the gap, the defect's charge seems to go from +3 to +2, then +1, then 0, then −1, then −2. (+3/+2) lies 0.20 eV above the valence-band top and 3.76 eV below the conduction-band bottom. (+2/+1) lies 1.22 eV above the valence-band top and 2.74 eV below the conduction-band bottom. (+1/0) lies 3.22 eV above the valence-band top and 0.74 eV below the conduction-band bottom. (0/−1) lies 3.62 eV above the valence-band top and 0.34 eV below the conduction-band bottom. (−1/−2) lies 3.93 eV above the valence-band top and 0.02 eV below the conduction-band bottom.", "Counting from the valence-band top, the study from r²SCAN's energies, in HSE06's gap of 3.5 eV, has (+3/+2) at 0.12 eV; (+2/+1) at 1.04 eV; (+1/0) at 2.79 eV; (0/−1) at 3.25 eV. That puts (+3/+2) 3.39 eV, (+2/+1) 2.46 eV, (+1/0) 0.72 eV and (0/−1) 0.25 eV below HSE06's conduction-band bottom.", "At a charge of +3, its nearest Nb (at first 1.94 Å away) moves by under 0.05 Å on average, and its 2 nearest Mg (at first 2.08 Å away) move about 0.45 Å outwards. At a charge of +2, with one unpaired electron and 56% of the atoms' spin on one Nb, its nearest Nb (at first 1.94 Å away) moves by under 0.05 Å on average, and its 2 nearest Mg (at first 2.08 Å away) move about 0.3 Å outwards. At a charge of +1, its nearest Nb (at first 1.94 Å away) moves about 0.05 Å outwards, and its 2 nearest Mg (at first 2.08 Å away) move about 0.05 Å outwards. At a charge of 0, with one unpaired electron and 53% of the atoms' spin on one Nb, its nearest Nb (at first 1.94 Å away) moves about 0.05 Å inwards, and its 2 nearest Mg (at first 2.08 Å away) move by under 0.05 Å on average. At a charge of −1, with two unpaired electrons and 52% of the atoms' spin on one Nb, its nearest Nb (at first 1.94 Å away) moves about 0.05 Å inwards, and its 2 nearest Mg (at first 2.08 Å away) move about 0.05 Å inwards.", "At a charge of 0, DD-RSH-CAM leaves a force of 1.1 eV/Å, net of any in the perfect cell, on an atom, so that state might gain up to some tenths of an eV by relaxing.", "Much of the conduction-band bottom lies on La, whose 4f levels r²SCAN misplaces, so the defect's levels are less sure than usual. That near the valence-band top, and at so high a charge, (+3/+2) may not lie in the gap at all, given the error of the correction for the cell's size. That near the conduction-band bottom, and at so high a charge, (−1/−2) may not lie in the gap at all, given the error of the correction for the cell's size.", "The study in r²SCAN has these doubts, which the hybrid hasn't tested. A separate search, for the crystal's doping limits, found this defect lower, with a formation energy at the valence-band top of 5.04 eV at a charge of −1 and 8.55 eV at −2, though perhaps on another site. So a stable charge or a level may be missing or wrong here.", "In r²SCAN another spin lay about as low at a charge of −1. The hybrid wasn't run with that spin, so such a charge may be more stable than it seems here."]}, "run_times": {"this_property": ["Our DFT code, r²SCAN DFPT permittivity and Born charges with their ground state (16 atoms, 36 k-points, further k-points of its own for the field's response): 18 s on 16 vCPUs (AMD EPYC).", "Our DFT code, RPA@r²SCAN dielectric matrix at one q-point with its ground state (16 atoms, 2 k-points, 1,002 empty bands, 150 eV screening cutoff): 22 s on 16 vCPUs (Intel Xeon).", "Our DFT code, DD-RSH-CAM single point (16 atoms, 54 k-points): 82 s on 16 vCPUs (Intel Xeon).", "Our DFT code, DD-RSH-CAM's screened stand-in single point with band energies (16 atoms, 54 k-points, bands at 2 k-points): 2.3 min on 16 vCPUs (AMD EPYC).", "Our DFT code, r²SCAN single point (16 atoms, 36 k-points): 10 s on 4 vCPUs (AMD EPYC).", "Our DFT code, HSE06 single point with band energies (16 atoms, 54 k-points, bands at 2 k-points): 1.7 min on 16 vCPUs (Intel Xeon).", "Our DFT code, r²SCAN single point with band energies (16 atoms, 72 k-points, bands at 4 k-points): 28 s on 4 vCPUs (Intel Xeon).", "Our DFT code, r²SCAN DFPT Γ-point phonons, permittivity and Born charges with their ground state (16 atoms, 36 k-points, further k-points of its own for the field's response): 41 s on 16 vCPUs (Intel Xeon).", "pydefect, finite-size charge corrections, 28 runs: 2 to 4 s each on 4 vCPUs, summing to 77 s.", "Its runs, timed or not, include those on the perfect crystal, and the semilocal search for the defect's structures."]}}